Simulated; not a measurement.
{"formula": "RuAsO4", "space_group": "I4_1md", "property": "lattice thermal conductivity", "of": {"temperature_K": 600}, "method": {"name": "the phonons' Boltzmann equation with three-phonon, four-phonon and isotope scattering but none by electrons or spins, and wave-like tunnelling between branches, on forces from r²SCAN", "program": "The DFT code, phono3py 4.13 and FourPhonon 1.3, with our own scripts for the force constants", "known_error": "In our test of r²SCAN near 300 K on 44 crystals that are bonded in three dimensions, it lay typically 13% above single crystals' measured values and 50% above polycrystals', and one in ten was off by a factor of 2. None of those was a metal or a magnet, or held hydrogen."}, "notes": ["The crystal is taken as perfectly ordered, and any mixing of its elements on one kind of site, as in a solid solution, would usually lower the conductivity, and greatly if their masses differ widely.", "The conductivity is a mean over directions, for the perfect lattice as it is at 0 K, whether or not that survives to this temperature.", "The force constants were fitted to the forces in 118 randomly displaced supercells, without the long-range forces of Born charges, which need a gap.", "The forces are those of the antiferromagnetic state that was calculated, at 0 K. Heat that the spins carry is left out, and so is their scattering of phonons. That scattering would lower the lattice's part, above all where the spins are disordered.", "In r²SCAN the crystal has no gap, or one of under 0.1 eV. Heat that electrons carry, which is most of a good metal's, is left out, and so is their scattering of phonons. In our test, InAs, InSb and black phosphorus, whose calculated gaps are under 0.1 eV, came within 13% of their measured conductivities. Cu, TiC and θ-TaN came within 15% of the lattice's part in published calculations that have that scattering, but W was 4 times as high. Al was about 2 to 3.5 times as high as published even without it. TiN, HfN, TaC and NbC, which were checked for their high values, were 4 to 9 times as high as published lattice parts.", "The strongest bonds set the cubic forces' share, which says little of a loosely held atom.", "The carriers' medians are weighted by the heat that each mode carries, and that of the free path needn't be the product of the other two. These medians follow whichever modes still carry the heat, so more scattering can raise them.", "Branches are counted from the lowest at each wavevector.", "The phonons' mesh has 686 wavevectors, and a listed mode's share of the heat is that of all its equivalent wavevectors together. The modes nearest Γ also stand for the longer waves that the mesh misses, so their shares, and those of the lowest frequencies, depend on the mesh.", "Tunnelling between branches is in the conductivity, and is left out of the shares of the heat and of the medians.", "An element's sites are numbered in the order in which the structure lists them.", "The heat capacity and the diffusivity too are the vibrations' alone.", "The supercells' electrons are smeared by 0.2 eV, which weakens any anomaly that comes from the Fermi surface.", "Wavevectors q are in the reciprocal axes of the conventional cell.", "The remaining notes are on the crystal's structure and ground state.", "Without a U, r²SCAN can turn an insulating oxide or halide with moments into a metal.", "r²SCAN can give a metal moments that are too large, or that the real one lacks, and can choose the wrong order."], "caution": "The crystal's structure or ground state is in some doubt; see the notes after the results.", "structure": {"cell": {"a": 6.345, "c": 6.021}, "sites": [["Ru", "4a", 0, 0, 0], ["As", "4a", 0, 0, 0.4878], ["O", "8b", 0, 0.1921, 0.7235], ["O", "8b", 0, 0.191, 0.2558]], "relaxed_in": "r²SCAN", "starting_structure": "a calculated one from the Alexandria database"}, "values": {"conductivity_W_per_m_K": 6.2, "conductivity_by_axis_W_per_m_K": {"a": 5.3, "b": 5.3, "c": 8.1}, "isotopically_pure_conductivity_W_per_m_K": 6.2, "conductivity_in_100_nm_grains_W_per_m_K": 4.9, "conductivity_by_axis_within_one_100_nm_grain_W_per_m_K": {"a": 4.2, "b": 4.2, "c": 6.3}, "frequency_below_which_heat_is_carried_in_100_nm_grains_cm-1": {"50%": 114, "90%": 327}, "percent_of_heat_by_the_lowest_three_branches_in_100_nm_grains": 66, "lattice_thermal_diffusivity_mm2_per_s": 1.7, "isochoric_heat_capacity_MJ_per_m3_K": 3.75, "heat_carriers": {"median_free_path_nm": 16, "median_speed_km_per_s": 4.2, "median_lifetime_ps": 3.2, "percent_of_heat_capacity_that_carries_half_the_heat": 0.99}, "frequency_below_which_heat_is_carried_cm-1": {"50%": 97, "90%": 282}, "percent_of_heat_by_frequency_cm-1": {"0 to 50": 16, "50 to 100": 36, "100 to 150": 18, "150 to 200": 8, "200 to 250": 8, "250 to 300": 4, "300 to 350": 3, "350 to 400": 2, "over 400": 4}, "percent_of_heat_by_branch": {"1": 32, "2": 20, "3": 21, "4": 1, "5": 3, "6": 3, "7 to 36": 20}, "modes_that_carry_the_most_heat": [{"branch": 3, "at": "q = (0, 0, 1/7)", "equivalent_wavevectors": 2, "frequency_cm-1": 74, "speed_km_per_s": 9.2, "lifetime_ps": 15, "percent_of_heat": 4.4}, {"branch": 3, "at": "q = (1/7, 0, 1/7)", "equivalent_wavevectors": 8, "frequency_cm-1": 90, "speed_km_per_s": 8.1, "lifetime_ps": 4.9, "percent_of_heat": 3.7}, {"branch": 1, "at": "q = (1/7, 0, 1/7)", "equivalent_wavevectors": 8, "frequency_cm-1": 38, "speed_km_per_s": 4.1, "lifetime_ps": 19, "percent_of_heat": 3.6}, {"branch": 2, "at": "q = (1/7, 0, 0)", "equivalent_wavevectors": 4, "frequency_cm-1": 32, "speed_km_per_s": 4.2, "lifetime_ps": 30, "percent_of_heat": 3.4}, {"branch": 1, "at": "q = (1/7, 0, 0)", "equivalent_wavevectors": 4, "frequency_cm-1": 16, "speed_km_per_s": 2.4, "lifetime_ps": 88, "percent_of_heat": 3.2}, {"branch": 1, "at": "q = (1/7, 1/7, 0)", "equivalent_wavevectors": 4, "frequency_cm-1": 45, "speed_km_per_s": 4.2, "lifetime_ps": 26, "percent_of_heat": 2.6}, {"branch": 3, "at": "q = (1/7, 1/7, 1/7)", "equivalent_wavevectors": 8, "frequency_cm-1": 99, "speed_km_per_s": 7.8, "lifetime_ps": 3.9, "percent_of_heat": 2.4}, {"branch": 3, "at": "q = (2/7, 1/7, 1/7)", "equivalent_wavevectors": 16, "frequency_cm-1": 135, "speed_km_per_s": 6.7, "lifetime_ps": 2.4, "percent_of_heat": 1.8}], "heat_capacity_weighted_anharmonic_linewidth_percent_of_frequency": 3.4, "cubic_forces_at_classical_thermal_displacements_percent_of_harmonic": 17, "four_phonon_percent_of_heat_carrying_phonons_scattering": 14, "tunnelling_percent_of_conductivity": 10}, "ground_state": {"method": "r²SCAN", "program": "dft", "energy_above_hull_meV_per_atom": 40, "magnetic_order": "antiferromagnetic"}, "notes_on_the_results": {"notes": ["The conductivity would be 17% higher without four-phonon scattering, and unchanged in the relaxation-time approximation.", "Our own correction for the longest sound waves, which phono3py's mesh samples poorly, gives 12% of the conductivity.", "The grains' walls are taken to scatter every phonon. The conductivity in grains includes 0.65 W/(m K) of tunnelling, which was calculated again with the walls' scattering added to the modes' widths. The values by axis within one grain include tunnelling.", "Tunnelling isn't calculated again for the mean values without four-phonon scattering and with one isotope of each element, but is held at 0.65 W/(m K).", "By the fitted force constants, the lowest optical mode at Γ is 127 cm⁻¹, moving the atoms mostly perpendicular to c, with 100% of its kinetic energy on O (60% on O1 and 40% on O2); and the lowest mode of the waves that double the cell, at the zone-boundary point q = (0, 0, 1), is 111 cm⁻¹, moving the atoms mostly perpendicular to c, with 58% of its kinetic energy on As, 32% on Ru and 11% on O. A mode can be low because its atoms are heavy, so these shares needn't show which atom is held most loosely.", "A separate calculation of its harmonic spectrum, by frozen waves, found no imaginary mode at its own wavevectors.", "The remaining notes are on the crystal's structure and ground state.", "The ground state leaves out spin–orbit coupling, which is strong on Ru, and can change or remove the moments, and with them the order and any gap."]}, "run_times": {"this_property": ["Drawing of randomly displaced supercells: 2 s on 4 vCPUs (AMD EPYC).", "r²SCAN single point, 122 runs (spin-polarised): from 21 s (36 atoms, 48 k-points) to 2.7 min (60 atoms, 96 k-points) on 16 vCPUs, summing to 93 min.", "phono3py and FourPhonon, phonon Boltzmann transport with three-phonon scattering and randomly sampled four-phonon processes, after a fit of force constants to given forces (12 atoms, 686 three-phonon q-points): 3.1 min on 16 vCPUs (AMD EPYC).", "Together these used 26 vCPU-hours."]}}